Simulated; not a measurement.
{"formula": "Sc2MgFe", "space_group": "P4/mmm", "property": "magnetic moments under pressure", "method": {"name": "r²SCAN, from cells of slightly less and more volume with the shape and atoms relaxed, at 0 K", "program": "dft", "known_error": "In our tests of r²SCAN on three strongly magnetic metals, the net moment's fall with pressure was within 12% of the measured one in two of them, but three times too small in YFe₂, and in 29 crystals whose d ln m/d ln V was 1 or more, another meta-GGA found no magnetic order in half, and typically differed by a factor of two in the rest."}, "notes": ["The remaining notes are on the crystal's structure and ground state.", "r²SCAN puts the magnetic metals Cr, Fe and Co too low in energy beside many of their compounds, so one that has been made can seem unstable, most of all where that element is among its competing phases.", "r²SCAN can give a metal moments that are too large, or that the real one lacks, and can choose the wrong order."], "caution": "Some of these results are doubtful; see the notes after them.", "structure": {"cell": {"a": 3.234, "c": 7.686}, "sites": [["Sc", "2g", 0, 0, 0.302], ["Mg", "1c", 0.5, 0.5, 0], ["Fe", "1d", 0.5, 0.5, 0.5]], "relaxed_in": "r²SCAN", "starting_structure": "a calculated one from the Alexandria database"}, "values": {"log_moment_slope_with_log_volume": 1.45, "hydrostatic_bulk_modulus_GPa": 55.0}, "ground_state": {"method": "r²SCAN", "program": "dft", "energy_above_hull_meV_per_atom": 48, "magnetic_order": "ferromagnetic"}, "notes_on_the_results": {"notes": ["With 2% less and more volume (steps of 0.02 in ln V), and the shape and atoms relaxed, in the same magnetic order, the pressure changes by +1.15 and −1.05 GPa, which is a bulk modulus of 55.0 GPa. Each 1% of volume changes a by 0.22% and c by 0.57%.", "The integral of the spin density's size, which is 0.87 μB per atom, changes by −3.01% when squeezed and by +2.81% when stretched, so d ln m/d ln V is 1.45. The net moment changes by −0.059 and +0.060 μB per formula unit.", "Its elastic constants didn't settle whether the structure is mechanically stable, and these results are for it with its symmetry kept."]}, "run_times": {"this_property": ["r²SCAN relaxation in a fixed cell, 7 runs (4 atoms, 2,700 k-points, spin-polarised): from 15 s (1 step) to 43 s (3 steps) on 16 vCPUs (Intel Xeon), summing to 3.3 min."]}}